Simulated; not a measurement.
{"formula": "Yb5Pt2", "space_group": "C2/c", "property": "orbital make-up of the electronic states", "method": {"name": "r²SCAN, with Löwdin's projections of the states", "program": "our DFT code", "known_error": "In our tests on 61 crystals, our DFT code and VASP agreed within 0.05 eV on a centre and 1 point on a share nine times in ten, but another choice of orbitals often changes a share by 10 to 60% of itself, and typically moves a centre by 0.1 eV, or by 0.3 for an early metal's d and 0.7 for a metal's p."}, "notes": ["Our DFT code projects the states on free atoms' orbitals, made orthogonal by Löwdin's method, and our own script averages over energy, so counts and shares are approximate.", "A shell's centre is the mean energy of the middle 80% of its filled states, over all its element's atoms, and its marks are the means around their 10% and 90% points. Its count includes its share of the bonds, so a formally empty shell has one too.", "Energies are from the Fermi level, and states are counted down to −12 eV, or −17 for Yb 5d. A shell may have gaps between its marks, so its centre is a mean and needn't be a level. Weight in a distant band can pull a mark far out, and the centre too.", "Densities of states are of both spins, and are converged to about 5%, except beside narrow peaks and in dips. Those at the Fermi level are averaged over about 0.1 eV, so beside a steep edge they take in its tail.", "The rest of the states lies in shells that aren't named, such as most elements' outer s, or in no orbital, as between the atoms. Most metals' empty p shells aren't projected on, so their neighbours' counts and shares take in part of that weight.", "The d shell of Yb is wide enough to take in part of the neighbours' states, so its weight in the filled states and at the Fermi level can be too high.", "These states are calculated without spin–orbit coupling, which would split Pt 5d and Yb 4f.", "The remaining notes are on the crystal's structure and ground state.", "r²SCAN binds trivalent Yb too weakly, by about 0.6 eV for each Yb atom beyond its usual error, and divalent YbCl₂ by 0.4, in our tests against measurement. It also puts Yb's filled 4f levels too high, which narrows the gap of a compound of divalent Yb or closes it."], "caution": "The crystal's structure or ground state is in some doubt; see the notes after the results.", "values": {"filled_shells": {"Yb 5d": {"electrons_per_atom": 1.6, "centre_eV": -2.33, "lower_mark_eV": -4.5, "upper_mark_eV": -0.4}, "Yb 4f": {"electrons_per_atom": 13.7, "centre_eV": -0.32, "lower_mark_eV": -0.4, "upper_mark_eV": -0.2}, "Pt 5d": {"electrons_per_atom": 9.0, "centre_eV": -3.6, "lower_mark_eV": -4.0, "upper_mark_eV": -3.2}}, "states_at_the_fermi_level_per_eV_per_atom": 0.87, "mean_states_per_eV_per_atom_in_ranges_from_the_fermi_level": {"−1.5 to 0 eV": 6.93, "−0.3 to 0 eV": 14.58, "0 to 0.3 eV": 0.74, "0 to 1.5 eV": 0.92}, "shares_at_the_fermi_level_percent": {"Yb 4f": 54, "Yb 5d": 33, "Pt 5d": 4, "the rest": 9}, "states_at_the_fermi_level_per_eV_per_atom_of_its_element": {"Yb 5d": 0.4, "Yb 4f": 0.65, "Pt 5d": 0.13}}, "structure": {"cell": {"a": 15.713, "b": 6.432, "c": 7.465, "beta": 97.54}, "sites": [["Yb", "4e", 0, 0.0829, 0.25], ["Yb", "8f", 0.0898, 0.3852, 0.9211], ["Yb", "8f", 0.2189, 0.08, 0.3185], ["Pt", "8f", 0.1096, 0.2081, 0.5813]], "relaxed_in": "r²SCAN", "starting_structure": "a calculated one from the Materials Project"}, "ground_state": {"method": "r²SCAN", "program": "our DFT code", "energy_above_hull_meV_per_atom": 0, "magnetic_order": "none"}, "notes_on_the_results": {"notes": ["Within 1.5 eV of the Fermi level the density of states, per eV and atom and averaged over about 0.1 eV, is highest (39.83) at −0.30 eV. It stays above half of that from −0.42 to −0.18 eV. Within 1.5 eV of the Fermi level it is lowest (0.35) at −1.20 eV.", "The remaining notes are on the crystal's structure and ground state.", "Spin–orbit coupling takes the ground state's density of states at the Fermi level from 0.87 to 4.87 per eV per atom. So large a change may come from a sharp peak, and is then unreliable."]}, "run_times": {"this_property": ["Our DFT code, r²SCAN single point with density of states (14 atoms, 180 k-points, 1,089-point k-mesh for the density of states): 2.5 min on 16 vCPUs (AMD EPYC)."]}}